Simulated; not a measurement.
{"formula": "Pd3Be", "space_group": "Cmcm", "property": "surface energy and work function", "of": {"face": "(0 0 1)", "termination": "Pd, with PdBe at 1.44 Å beneath it as cut"}, "method": {"name": "r²SCAN on a slab", "program": "dft", "known_error": "In our r²SCAN tests, work functions were 0.2 eV too low on average and up to 0.7 (37 faces of 16 crystals), and five elements' mean surface energies within 21% of measurement; compounds' are untested."}, "notes": ["The surface stress is rough: in our test on one face of a metal, it went from 0.8 to 1.9 N/m with the mesh and the thickness.", "The cut breaks 51.2 Pd–Pd (2.76 to 2.85 Å) and 14.6 Pd–Be (2.64 Å) bonds per nm², for the two new faces together.", "The slab is bare and stoichiometric. A learned potential (PET-OMat) chose its cut and starting positions, from which r²SCAN relaxed it. A reconstruction may have been missed, and no other thickness was tried."], "structure": {"cell": {"a": 2.871, "b": 9.532, "c": 7.64}, "sites": [["Pd", "4c", 0, 0.069, 0.25], ["Pd", "8f", 0, 0.3638, 0.0615], ["Be", "4c", 0, 0.7554, 0.25]], "relaxed_in": "r²SCAN", "starting_structure": "a calculated one from the Materials Project", "slab": {"atoms": 16, "thickness_A": 15.3, "surface_cell": {"a": 2.87, "b": 4.98, "gamma": 73.2}}}, "values": {"surface_energy_J_per_m2": 1.69, "work_function_eV": 4.46, "tensile_surface_stress_averaged_over_directions_N_per_m": 1.5, "outer_atoms_move_out_from_slab_middle_A": {"Pd": -0.14}}, "ground_state": {"method": "r²SCAN", "program": "dft", "energy_above_hull_meV_per_atom": 5, "magnetic_order": "none"}, "notes_on_the_results": {"notes": ["The remaining notes are on the crystal's structure and ground state.", "The crystal lies 5 meV per atom above another structure of this formula, one from our own calculations in space group P4/mmm."]}, "run_times": {"this_property": ["The learned potential PET-OMat, first guess at the structure, which DFT may not use (8 atoms): 8 s on 4 vCPUs (AMD EPYC).", "The learned potential PET-OMat, screening and relaxations of candidate slabs, 3 runs (at most 112 atoms): from 25 s (1 face) to 3.0 min (13 faces) on 16 vCPUs (AMD EPYC), summing to 4.0 min.", "r²SCAN relaxation in a fixed cell, 4 runs (cell with vacuum): from 26 s (24 atoms, 65 k-points, 5 steps) to 73 s (24 atoms, 52 k-points, 4 steps) on 16 vCPUs (Intel Xeon), summing to 2.6 min.", "r²SCAN single point, 7 runs: from 21 s (8 atoms, 1,881 k-points) to 83 s (24 atoms, 114 k-points, cell with vacuum) on 16 vCPUs (Intel Xeon), summing to 5.5 min.", "Together these used 3.2 vCPU-hours.", "These runs were for 4 cuts of its faces together."]}}